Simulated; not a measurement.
{"formula": "Rb2UF6", "space_group": "Cmcm", "property": "surface energy and band edges", "of": {"face": "(0 2 1)", "terminations": ["F, with Rb at 0.13 Å and 3 F at 0.39 Å beneath it as cut", "F, with Rb at 0.12 Å and 2 F at 0.34 Å beneath it as cut"]}, "method": {"name": "r²SCAN+U (U = 1 eV on uranium) on a slab, with HSE06 for the band edges that are marked so", "program": "dft", "known_error": "Magnets with a gap are untested, and on ten faces of other crystals ionisation energies were on average 0.8 eV too low in r²SCAN and 0.4 eV off in HSE06, and up to 1.7 and 1.1 too low. No slab in those tests had a U."}, "notes": ["The slab was started in the crystal's magnetic order, and no other was tried at the face.", "The moments are sizes, for each element's outermost atoms, however deep those lie. Each is within a sphere whose radius is about 0.4 of its atom's shortest bond, so a change in that bond at the face changes the value by that alone.", "The cut breaks 14.9 Rb–F (2.88 to 2.97 Å) and 3.0 U–F (2.43 to 2.44 Å) bonds per nm², for the two new faces together.", "The slab's two sides differ, so its energy and stress are their means, and any pair of numbers is in the order of the terminations.", "In the slab's middle, the orbitals that have a U started from the crystal's own filling. Near its faces they went on from a thinner slab's, which had started from that too. The free atoms were slightly shaken. The outer ions' other fillings weren't searched, and one may lie lower.", "The slab is bare and stoichiometric. A learned potential (PET-OMat) chose its cut and starting positions, from which r²SCAN+U relaxed it, with its middle held. A reconstruction may have been missed.", "The remaining notes are on the crystal's structure and ground state.", "A real form can lie above another if it is made at high pressure or temperature. DFT can also misrank two forms, as r²SCAN puts rutile above anatase, and hcp Co above bcc.", "The ground state's moments on uranium are the spins alone, without the orbital moments that spin–orbit coupling brings. The real moments on uranium, and their order, may be quite different, or they may vanish.", "In our tests on UO₂, CeO₂ and CeF₃, the gap in r²SCAN+U was about 1 to 3 eV too narrow (against the measured gaps in Chen and Kaltsoyannis, J. Phys. Chem. C 126, 11426, 2022; Lukens et al., Chemical Science, 2023; and Itoh et al., Journal of Luminescence, 2009).", "With spin–orbit coupling a gap in r²SCAN+U is usually too narrow, so it needn't be nearer the real one than the gap without.", "r²SCAN+U can choose the wrong magnetic order, or give one to a crystal that really has none."], "caution": "Some of these results are doubtful; see the notes after them.", "structure": {"cell": {"a": 6.961, "b": 12.165, "c": 7.52}, "sites": [["Rb", "8f", 0, 0.1564, 0.0009], ["U", "4c", 0, 0.4476, 0.25], ["F", "8f", 0, 0.3984, 0.5437], ["F", "8g", 0.1951, 0.2978, 0.25], ["F", "8g", 0.2013, 0.0072, 0.25]], "relaxed_in": "r²SCAN+U (U = 1 eV on uranium)", "starting_structure": "a measured one from the Crystallography Open Database", "slab": {"atoms": 90, "thickness_A": 23.6, "surface_cell": {"a": 6.96, "b": 10.28, "gamma": 109.8}}}, "values": {"mean_surface_energy_J_per_m2": 0.26, "ionisation_energy_eV": [4.53, 4.55], "electron_affinity_eV": [2.66, 2.69], "ionisation_energy_hse06_eV": [5.27, 5.28], "electron_affinity_hse06_eV": [1.83, 1.84], "mean_tensile_surface_stress_averaged_over_directions_N_per_m": 0.3, "outer_atoms_move_out_from_slab_middle_A": [{"F": 0.4}, {"F": 0.09}], "moment_within_spheres_of_topmost_atoms_μB": [{"U": 1.62}, {"U": 1.63}], "their_moment_within_spheres_in_the_crystal_μB": [{"U": 1.67}, {"U": 1.67}]}, "ground_state": {"method": "r²SCAN+U", "program": "dft", "energy_above_hull_meV_per_atom": 8, "magnetic_order": "ferromagnetic", "kind_of_order_is_decided_in_this_method": false}, "notes_on_the_results": {"notes": ["In HSE06 the crystal and the slab may have their open shells in different states, so its band edges are less sure.", "The values leave out spin–orbit coupling, which takes the crystal's gap from 1.87 to 1.71 eV, and can move both band edges.", "The remaining notes are on the crystal's structure and ground state.", "The crystal lies 8 meV per atom above another structure of this formula, one built by analogy with a form of K₂UF₆, in space group Immm.", "The magnetic order is undecided, since the lowest states are too close to rank with confidence.", "An order of the f orbitals shifts atoms by up to 0.02 Å, which is averaged out in the structure that is given."]}, "run_times": {"this_property": ["The learned potential PET-OMat, first guess at the structure, which DFT may not use (18 atoms): 13 s on 4 vCPUs (Intel Xeon).", "The learned potential PET-OMat, screening and relaxations of candidate slabs, 4 runs (at most 96 atoms): from 86 s (1 face) to 7.1 min (13 faces) on 16 vCPUs (AMD EPYC), summing to 13 min.", "r²SCAN+U single point, with its SCF unconverged, 2 runs (90 atoms, spin-polarised, cell with vacuum): 38 min (6 k-points) and 49 min (9 k-points) on 16 vCPUs (AMD EPYC).", "r²SCAN+U single point, 2 runs (90 atoms, spin-polarised, cell with vacuum): 39 min (6 k-points) and 46 min (9 k-points) on 32 vCPUs (Intel Xeon).", "r²SCAN+U single point, 5 runs (18 atoms, spin-polarised): from 89 s to 5.5 min (both of those: 36 k-points) on 4 vCPUs, summing to 13 min.", "r²SCAN+U single point, 7 runs (spin-polarised, cell with vacuum): from 63 s (36 atoms, 4 k-points) to 9.2 min (90 atoms, 6 k-points) on 16 vCPUs, summing to 24 min.", "r²SCAN+U relaxation in a fixed cell, 6 runs (spin-polarised): from 3.6 min (18 atoms, 36 k-points, 6 steps) to 86 min (90 atoms, 6 k-points, cell with vacuum, 9 steps) on 16 vCPUs (AMD EPYC), summing to 3.4 h.", "r²SCAN+U single point with band energies (90 atoms, 6 k-points, bands at 17 k-points, spin-polarised, cell with vacuum): 17 min on 32 vCPUs (Intel Xeon).", "r²SCAN+U single point with band energies (18 atoms, 3×3×3 k-mesh, bands at 1 k-point, spin-polarised): 62 s on 4 vCPUs (AMD EPYC).", "r²SCAN+U single point with band energies (54 atoms, 9 k-points, bands at 20 k-points, spin-polarised, cell with vacuum): 11 min on 16 vCPUs (AMD EPYC).", "HSE06 single point with band energies, 2 runs (18 atoms, 3×3×3 k-mesh, bands at 5 k-points, spin-polarised): 3.9 to 5.0 min each on 16 vCPUs (AMD EPYC).", "PBEsol+U single point, 3 runs (18 atoms, 12 k-points, spin-polarised): 21 to 52 s each on 4 vCPUs, summing to 2.0 min.", "PBEsol+U search for the lowest filling of the orbitals (18 atoms, 12 k-points, spin-polarised, light settings): 3.9 min on 4 vCPUs (AMD EPYC).", "HSE06 single point, 2 runs (4 k-points, spin-polarised, cell with vacuum): 2.1 h (36 atoms) and 2.2 h (54 atoms) on 16 vCPUs (AMD EPYC).", "Together these used 216 vCPU-hours.", "These runs were for 4 cuts of its faces together."]}}